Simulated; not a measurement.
{"formula": "SrSbO2F", "space_group": "P2_1/m", "property": "phonon spectrum", "method": {"name": "harmonic phonons by finite displacements in r²SCAN", "program": "The DFT code for the forces and phonopy 4.13 for the dynamical matrices, with our own scripts for the force constants, their interpolation and the sums", "known_error": "In our tests of r²SCAN on insulators without moments, the highest optical frequency at Γ, without any longitudinal shift, was typically 1.3% from the measured one (91 crystals) and the entropy at 298 K 1.2% (62), with nine in ten within about 6 and 4%, but one soft polar mode was 30% too low. Those tests had phonopy's usual interpolation, and not this one, which hasn't been tested against measurement. It's least sure for the softest sound waves, which it can make too stiff or too soft, and so for the displacements, above all in layers, chains or molecules."}, "notes": ["The force constants are from frozen waves at 12 distinct wavevectors, on a superlattice that is at least 12 Å across. One further wave was calculated apart, and the interpolation doesn't use it.", "The LO–TO splitting is from Born charges and ε∞ found by perturbation theory with r²SCAN.", "The optical frequencies at Γ are without the shift of the longitudinal modes.", "The sums over the modes are given whether or not the crystal survives to each temperature, and leave out anharmonicity and thermal expansion.", "An instability between the calculated wavevectors could be missed, as could a weak one to a uniform strain.", "The Debye temperature is that of a Debye spectrum with the same mean frequency, and can lie far from the usual one, which rests on the sound waves.", "Wavevectors q are in the reciprocal axes of the conventional cell.", "The values leave out spin–orbit coupling.", "The remaining notes are on the crystal's structure and ground state.", "The gap in r²SCAN is typically 20 to 30% too narrow, by our tests."], "values": {"has_imaginary_modes": false, "highest_frequency_cm-1": 722, "optical_frequencies_at_gamma_cm-1": [43, 81, 85, 97, 114, 122, 128, 192, 200, 202, 206, 209, 224, 237, 240, 244, 270, 285, 310, 333, 366, 381, 514, 542, 599, 663, 708], "highest_longitudinal_frequency_at_gamma_cm-1": 722, "frequencies_at_zone_boundary_cm-1": {"q = (1/2, 0, 0)": [19, 35, 42, 67, 84, 96, 107, 112, 128, 135, 143, 202, 204, 206, 210, 234, 238, 247, 249, 277, 303, 333, 336, 366, 397, 538, 541, 598, 683, 700], "q = (0, 0, 1/2)": [23, 26, 50, 61, 76, 82, 103, 108, 124, 141, 184, 206, 206, 208, 226, 229, 240, 245, 255, 270, 270, 329, 353, 360, 368, 542, 542, 599, 710, 721], "q = (1/2, 0, 1/2)": [29, 48, 58, 70, 86, 89, 101, 115, 126, 129, 162, 197, 200, 205, 213, 227, 237, 240, 247, 274, 296, 329, 362, 364, 368, 541, 580, 598, 674, 700], "q = (1/2, 1/2, 1/2)": [74, 74, 85, 85, 103, 103, 132, 132, 155, 155, 180, 180, 208, 208, 215, 215, 231, 231, 274, 274, 310, 310, 358, 358, 436, 436, 591, 591, 682, 682], "q = (0, 1/2, 0)": [77, 77, 98, 98, 118, 118, 132, 132, 153, 153, 175, 175, 205, 205, 211, 211, 233, 233, 278, 278, 290, 290, 376, 376, 438, 438, 592, 592, 680, 680], "q = (0, 1/2, 1/2)": [78, 78, 88, 88, 120, 120, 135, 135, 157, 157, 182, 182, 200, 200, 210, 210, 236, 236, 278, 278, 304, 304, 360, 360, 435, 435, 593, 593, 683, 683], "q = (1/2, 1/2, 0)": [78, 78, 93, 93, 97, 97, 124, 124, 163, 163, 178, 178, 209, 209, 213, 213, 235, 235, 279, 279, 287, 287, 375, 375, 437, 437, 589, 589, 681, 681]}, "dispersion_cm-1": {"(ζ, 0, 0)": {"ζ = 0": [0, 0, 0, 43, 81, 85, 97, 114, 122, 128, 192, 202, 206, 207, 209, 237, 237, 240, 244, 270, 310, 327, 333, 366, 391, 531, 542, 599, 683, 708], "ζ = 1/4*": [12, 29, 29, 60, 83, 85, 100, 111, 122, 131, 177, 197, 206, 206, 211, 236, 239, 243, 245, 274, 306, 331, 333, 366, 394, 533, 542, 598, 683, 704], "ζ = 1/2": [19, 35, 42, 67, 84, 96, 107, 112, 128, 135, 143, 202, 204, 206, 210, 234, 238, 247, 249, 277, 303, 333, 336, 366, 397, 538, 541, 598, 683, 700]}, "(0, ζ, 0)": {"ζ = 0": [0, 0, 0, 43, 81, 87, 97, 114, 122, 128, 192, 200, 202, 208, 209, 224, 237, 240, 270, 285, 310, 333, 362, 381, 513, 514, 542, 599, 663, 708], "ζ = 1/4": [40, 55, 73, 84, 87, 102, 113, 128, 148, 162, 167, 186, 192, 199, 214, 218, 229, 239, 277, 281, 301, 308, 385, 387, 455, 473, 565, 605, 673, 695], "ζ = 1/2": [77, 77, 98, 98, 118, 118, 132, 132, 153, 153, 175, 175, 205, 205, 211, 211, 233, 233, 278, 278, 290, 290, 376, 376, 438, 438, 592, 592, 680, 680]}, "(0, 0, ζ)": {"ζ = 0": [0, 0, 0, 45, 81, 85, 97, 114, 125, 128, 192, 202, 206, 209, 219, 237, 240, 244, 255, 270, 295, 310, 333, 366, 381, 541, 542, 599, 708, 722], "ζ = 1/4*": [12, 30, 35, 46, 75, 88, 103, 109, 126, 132, 189, 205, 206, 208, 221, 235, 240, 244, 255, 270, 279, 331, 331, 367, 375, 541, 542, 599, 709, 721], "ζ = 1/2": [23, 26, 50, 61, 76, 82, 103, 108, 124, 141, 184, 206, 206, 208, 226, 229, 240, 245, 255, 270, 270, 329, 353, 360, 368, 542, 542, 599, 710, 721]}}, "density_of_states": {"bin_width_cm-1": 40, "percent_of_modes": [3, 8, 12, 10, 9, 16, 8, 6, 2, 7, 2, 2, 1, 3, 2, 3, 1, 5, 0]}, "mean_frequency_cm-1": 266, "mean_frequency_by_element_cm-1": {"Sr": 140, "Sb": 163, "O": 404, "F": 222}, "debye_temperature_of_the_mean_frequency_K": 511, "widest_gap_cm-1": 31, "branch_groups": [{"branches": 28, "range_cm-1": [0, 632], "kinetic_energy_percent": {"O": 36, "F": 21, "Sr": 21, "Sb": 21}}, {"branches": 2, "range_cm-1": [663, 722], "kinetic_energy_percent": {"O": 91}}], "zero_point_energy_meV_per_atom": 49.6, "vibrational_free_energy_meV_per_atom": {"50 K": 49, "100 K": 46, "200 K": 31, "298 K": 8, "600 K": -104, "1000 K": -310}, "vibrational_entropy_J_per_K_mol_atoms": {"50 K": 3.0, "100 K": 8.8, "200 K": 19.2, "298 K": 27.1, "600 K": 42.9, "1000 K": 55.3}, "isochoric_heat_capacity_J_per_K_mol_atoms": {"50 K": 5.3, "100 K": 11.6, "200 K": 18.2, "298 K": 21.1, "600 K": 23.8, "1000 K": 24.5}, "isochoric_specific_heat_at_298_K_J_per_g_K": 0.405, "mean_on_site_force_constant_N_per_m": {"Sr": 124, "Sb": 318, "O": 187, "F": 60}, "rms_displacement_along_one_axis_at_298_K_Å": {"Sr": 0.101, "Sb": 0.113, "O": 0.129, "F": 0.123}, "rms_displacement_along_one_axis_at_0_K_Å": {"Sr": 0.042, "Sb": 0.039, "O": 0.063, "F": 0.068}, "rms_displacement_by_axis_at_298_K_Å": {"Sr": {"a": 0.099, "b": 0.084, "c": 0.112}, "Sb": {"a": 0.144, "b": 0.092, "c": 0.1}, "O": {"a": 0.156, "b": 0.09, "c": 0.111}, "F": {"a": 0.117, "b": 0.112, "c": 0.136}}}, "structure": {"cell": {"a": 6.42, "b": 4.056, "c": 7.772, "beta": 111.01}, "sites": [["Sr", "2e", 0.225, 0.25, 0.4557], ["Sb", "2e", 0.1766, 0.25, 0.9367], ["O", "2e", 0.0152, 0.25, 0.6752], ["O", "2e", 0.9462, 0.25, 0.0657], ["F", "2e", 0.5643, 0.25, 0.3882]], "relaxed_in": "r²SCAN", "starting_structure": "a calculated one from the Alexandria database"}, "ground_state": {"method": "r²SCAN", "program": "dft", "energy_above_hull_meV_per_atom": 59, "magnetic_order": "none"}, "notes_on_the_results": {"notes": ["For the interpolation, each force constant, apart from the dipoles' part, which is summed by Ewald's method, is shared among its pair's periodic images, with weights that fall as the seventh power of their distance, and the shares are then adjusted to meet Born and Huang's conditions of rotational invariance and zero stress. That leaves the modes at the superlattice's own wavevectors as they were calculated.", "Calculated apart, the lowest mode is 9 cm⁻¹ at q = (1/6, 0, 0), where the interpolation gives 8.", "The zone's boundary is listed only where a wave doubles the cell. The softest mode there has 51% of its kinetic energy on Sb, 32% on Sr and 15% on O, and moves the atoms mostly along c.", "The dispersion's lines are in the reciprocal axes of the conventional cell, and run from Γ up to the wave that doubles the primitive cell. A point with * is interpolated, which is least sure for the lowest branches, and can make a real mode imaginary, or an imaginary one real. At ζ = 0 the longitudinal modes have their shift for that direction."]}, "run_times": {"this_property": ["r²SCAN single point, 22 runs (10 atoms): from 20 s (96 k-points) to 70 s (144 k-points) on 4 vCPUs (Intel Xeon), summing to 15 min.", "r²SCAN single point, 104 runs: from 6 s (20 atoms, 48 k-points) to 1.8 min (60 atoms, 24 k-points) on 16 vCPUs, summing to 46 min.", "r²SCAN DFPT permittivity and Born charges with their ground state (10 atoms, 50 k-points, further k-points of its own for the field's response): 8 s on 16 vCPUs (AMD EPYC).", "phonopy, phonon spectrum and thermal properties from given force constants (10 atoms): 3 s on 4 vCPUs (Intel Xeon).", "phonopy, phonon spectrum and thermal properties from given force constants (10 atoms): 18 s on 1 vCPU (Intel Xeon).", "phonopy, phonon density of states from given force constants (10 atoms): 6 s on 1 vCPU (Intel Xeon).", "phonopy, phonon dispersion from given force constants (10 atoms): 1 s on 1 vCPU (Intel Xeon).", "Together these used 13 vCPU-hours."]}}